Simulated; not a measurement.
{"formula": "CrFe2Pt8", "space_group": "C2/m", "property": "relaxed structure and formation energy", "method": {"name": "r²SCAN", "program": "our DFT code", "known_error": "On magnetic metals in our tests, it missed measured formation enthalpies by 0.08 eV per atom and volumes by 2% on average. Its competing phases and elements may have used any of our builds. Put on one zero, their energies agreed within 0.13 meV per atom in nine of ten, but about one magnetic run in fifty ended in another state."}, "notes": ["A learned potential took the relaxation's first steps, and DFT finished it. No distortion of lower symmetry was looked for, except any that an order of spins or orbitals brings, so the crystal may be unstable against one.", "The values with spin–orbit coupling rest on a further run, with no atom moved and the spins started along c. All the others leave it out. In our tests on six compounds, our DFT code and VASP differed by 0.01 eV per atom on average in the coupling's effect on the formation energy.", "The hull is built from a list of measured and predicted phases of these elements, in the same method. Most of those were relaxed by a learned potential and then loosely by DFT, which in a few left the potential's cell as it was.", "In our tests the cohesive energies of 22 transition metals missed by 0.4 eV per atom on average, and a compound carries its elements' errors in proportion.", "The states at the Fermi level are averaged over about 0.1 eV.", "A label such as Pt1 counts that element's sites, in the structure's order.", "The formation energy is relative to antiferromagnetic bcc Cr, ferromagnetic bcc Fe and fcc Pt.", "Our list of phases has no other structure of this formula, so none was compared.", "r²SCAN puts the magnetic metals Cr, Fe and Co too low in energy beside many of their compounds, so one that has been made can seem unstable, most of all where that element is among its competing phases. In our tests, the formation energies of CoSb, Co₂P, Zr₂Co, HfCo₂, FeGe, FeSi and Cr₃Si lay about 0.1 to 0.2 eV per atom above measured ones, but those of Pt's alloys with Cr or Fe (CrPt₃, FePt, FePt₃ and Fe₃Pt) lay about as far below.", "r²SCAN can give a metal moments that are too large, or that the real one lacks, and can choose the wrong order."], "structure": {"cell": {"a": 13.923, "b": 3.92, "c": 6.194, "beta": 106.55}, "sites": [["Cr", "2a", 0, 0, 0], ["Fe", "4i", 0.2752, 0, 0.3524], ["Pt", "4i", 0.0982, 0, 0.4571], ["Pt", "4i", 0.1809, 0, 0.9176], ["Pt", "4i", 0.3572, 0, 0.7993], ["Pt", "4i", 0.4537, 0, 0.2696]], "relaxed_in": "r²SCAN", "before_relaxation": {"source": "a calculated one from the Alexandria database", "space_group": "C2/m", "cell": {"a": 14.016, "b": 3.931, "c": 6.205, "beta": 106.13}, "sites": [["Cr", "2a", 0, 0, 0], ["Fe", "4i", 0.2746, 0, 0.3578], ["Pt", "4i", 0.0979, 0, 0.4512], ["Pt", "4i", 0.1812, 0, 0.9158], ["Pt", "4i", 0.3601, 0, 0.8087], ["Pt", "4i", 0.4538, 0, 0.2712]]}}, "values": {"formation_energy_eV_per_atom": -0.281, "energy_above_hull_meV_per_atom": 47, "cohesive_energy_eV_per_atom": 5.58, "band_gap_eV": 0.0, "states_at_fermi_level_per_eV_per_atom": 0.7, "unenhanced_sommerfeld_coefficient_mJ_per_K2_per_mol_of_atoms": 1.66, "density_g_per_cm3": 17.68, "volume_Å3_per_atom": 14.73, "magnetic_order": "ferrimagnetic", "kind_of_order_is_decided_in_this_method": true, "net_moment_μB_per_formula_unit": 5.12, "formation_energy_with_spin_orbit_eV_per_atom": -0.265, "band_gap_with_spin_orbit_eV": 0.0, "states_at_fermi_level_with_spin_orbit_per_eV_per_atom": 0.71, "dimensions_of_bonding": 3, "is_polar": false, "nearest_neighbours_Å": {"Fe–Pt": 2.64, "Cr–Pt": 2.71}, "neighbours": {"Cr": "12 Pt (2 at 2.71, 6 at 2.77 and 4 at 2.82 Å) [cuboctahedron]", "Fe": "10 Pt at 2.64 to 2.76 Å and 2 Fe at 2.90 Å [cuboctahedron]", "Pt1": "3 Fe (2 at 2.67 and 1 at 2.72 Å), 8 Pt at 2.70 to 2.93 Å and 1 Cr at 2.77 Å [cuboctahedron]", "Pt2": "3 Fe (1 at 2.64 and 2 at 2.76 Å), 1 Cr at 2.71 Å and 8 Pt (4 at 2.73, 2 at 2.75 and 2 at 2.78 Å) [cuboctahedron]", "Pt3": "3 Fe (2 at 2.67 and 1 at 2.68 Å), 7 Pt at 2.70 to 2.84 Å and 2 Cr at 2.82 Å [cuboctahedron]", "Pt4": "1 Fe at 2.68 Å, 9 Pt at 2.73 to 2.84 Å and 2 Cr at 2.77 Å [cuboctahedron]"}, "shortest_distances_of_other_pairs_Å": {"Cr–Fe": 3.83, "Cr–Cr": 3.92}, "lowest_mixture_of_other_formulas": [{"formula": "FePt3", "space_group": "Pm-3m", "share_of_atoms": 0.727, "formation_energy_eV_per_atom": -0.297, "structure_is_from": "the Materials Project"}, {"formula": "CrPt2", "space_group": "I4/mmm", "share_of_atoms": 0.273, "formation_energy_eV_per_atom": -0.413, "structure_is_from": "our own calculations"}], "energy_above_that_mixture_meV_per_atom": 47}, "run_times": {"relaxation_and_ground_state": ["The learned potential PET-OMat, first guess at the structure, which DFT may not use (11 atoms): 10 s on 4 vCPUs (AMD EPYC).", "Our DFT code, r²SCAN single point (11 atoms, 72 k-points, spin-polarised): 29 s on 4 vCPUs (Intel Xeon).", "Our DFT code, r²SCAN single point, 19 runs (spin-polarised): from 6 s (11 atoms, 200 k-points, light settings) to 72 s (11 atoms, 600 k-points) on 16 vCPUs, summing to 7.0 min.", "Our DFT code, r²SCAN relaxation, 3 runs (spin-polarised, 5 steps): from 18 s (11 atoms, 240 k-points) to 34 s (22 atoms, 120 k-points) on 16 vCPUs (AMD EPYC), summing to 74 s.", "Our DFT code, r²SCAN single point with band energies (11 atoms, 600 k-points, bands at 404 k-points, spin-polarised): 31 s on 16 vCPUs (AMD EPYC).", "Our DFT code, r²SCAN single point with density of states (11 atoms, 135 k-points, 1,080-point k-mesh for the density of states, spin-polarised): 16 s on 16 vCPUs (AMD EPYC).", "Our DFT code, r²SCAN+SOC single point with density of states (11 atoms, 135 k-points, 1,080-point k-mesh for the density of states): 64 s on 16 vCPUs (AMD EPYC).", "Together these used 2.7 vCPU-hours."]}}